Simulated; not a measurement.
{"formula": "TlGeIrO6", "space_group": "P-31c", "property": "magnetic ground state among collinear orders", "method": {"name": "r²SCAN", "program": "The DFT code, and the DFT code for spin–orbit coupling, in r²SCAN's locally collinear form", "known_error": "On insulators without a U in our tests, it told rightly whether a magnet has a net moment or is an antiferromagnet in 124 of 135, missed measured ordered moments by 0.4 μB on average, and gave an order to 9 of 22 that really have none. Its competing phases and elements may have used any of our builds. Put on one zero, their energies agreed within 0.13 meV per atom in nine of ten, but about one magnetic run in fifty ended in another state."}, "notes": ["The moments are spins alone, and a site's is that within a sphere whose radius is about 0.4 of its atom's shortest bond. That holds only a third to three quarters of a 4d or 5d ion's spin.", "The values with spin–orbit coupling rest on a further run, with no atom moved and the spins started along c. All the others leave it out.", "The ground state's two gaps alone don't show whether spin–orbit coupling has inverted the bands.", "The magnetic orders were compared without spin–orbit coupling, which is strong on Ir, and can change which is lowest."], "caution": "Some of these results are doubtful; see the notes after them.", "structure": {"cell": {"a": 5.101, "c": 9.419}, "sites": [["Tl", "2b", 0, 0, 0], ["Ge", "2c", "1/3", "2/3", 0.25], ["Ir", "2d", "2/3", "1/3", 0.25], ["O", "12i", 0.0079, 0.3716, 0.1399]], "relaxed_in": "r²SCAN", "starting_structure": "a calculated one from the Alexandria database"}, "values": {"magnetic_order": "antiferromagnetic", "kind_of_order_is_decided_in_this_method": true, "net_moment_μB_per_formula_unit": 0.0, "site_moments_μB": {"Ir": [0.75, -0.75], "O": [0.13, -0.13]}, "with_spin_orbit": {"sizes_of_spin_moments_μB": {"Ir": 0.65}}, "without_it_on_the_same_k_points": {"sizes_of_spin_moments_μB": {"Ir": 0.76}}, "list_of_orders": [{"order": "the ground state's order (spins opposed in none of the Ir–Ir pairs at 5.10 Å and all at 5.55 Å)", "energy_meV_per_magnetic_atom": -12.0}, {"order": "spins opposed in none of the Ir–Ir pairs at 5.10 Å and half at 5.55 Å", "energy_meV_per_magnetic_atom": -4.8}, {"order": "parallel spins", "energy_meV_per_magnetic_atom": 0}, {"order": "spins opposed in 2/3 of the Ir–Ir pairs at 5.10 Å and 2/3 at 5.55 Å", "energy_meV_per_magnetic_atom": 70}]}, "ground_state": {"method": "r²SCAN", "program": "The DFT code, and the DFT code for spin–orbit coupling, in r²SCAN's locally collinear form", "energy_above_hull_meV_per_atom": 60}, "notes_on_the_results": {"notes": ["By their coarse meshes of k-points, the list's energies can be several meV off.", "Spins are parallel out to 5.10 Å, and opposed in all of the Ir–Ir pairs at 5.55 Å and in all at 7.54 Å. The spins form alternating (001) layers, 4.7 Å apart.", "This is the lowest state found from seven collinear starts. The list's distances and energies, per Ir, are from rougher runs with fewer k-points, on the structure relaxed from parallel spins. With the full k-points, and relaxed only where that promised a gain, this state lies 14.0 meV per Ir below parallel spins. Relaxing this order promised next to no gain, so its structure is the one to which the parallel start relaxed. The list leaves out further states, from +75 up.", "Without a U, the gap in r²SCAN of a compound with moments on an open d shell can be several times too narrow.", "The two runs' gaps are 0.06 eV with the coupling and 0.13 eV without it.", "With spin–orbit coupling, Ir's spin density can point many ways within each atom, and r²SCAN has no unique form for that. The run with it takes the locally collinear form, which follows the spin's direction at each point. The gap and Ir's spin can depend strongly on that choice, and on the code. The projected form, which is the DFT code's default and takes only the spin along one axis, tends to give narrower gaps, and the multicollinear form wider ones. None is known to be the most accurate.", "The integral of the spin density's size, whatever its direction, is 1.76 μB per formula unit with the coupling and 2.01 without it."]}}